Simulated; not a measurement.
{"formula": "Na2YPuO4", "space_group": "P2/m", "property": "relaxed structure and formation energy", "method": {"name": "r²SCAN+U (U = 1 eV on Pu)", "program": "dft", "known_error": "On 18 oxides and halides of Np and Pu in our tests, each left out of the fit of its elements' energies, it missed measured formation enthalpies by 0.04 eV per atom on average, but, partly against estimated enthalpies, it put some halides 0.05 to 0.27 too low."}, "notes": ["A learned potential took the relaxation's first steps, and DFT finished it. No distortion of lower symmetry was looked for, except any that an order of spins or orbitals brings, so the crystal may be unstable against one.", "The values with spin–orbit coupling rest on a further run, with no atom moved and the spins started along c. All the others leave it out.", "The hull is built from a list of measured and predicted phases of these elements, in the same method. Most of those were relaxed by a learned potential and then loosely by DFT, which in a few left the potential's cell as it was.", "The energies of the metals with a U, and of O₂, F₂ and Cl₂, each have a shift that is fitted to measured formation enthalpies.", "The density takes Pu's mass number as 244.", "A label such as Na1 counts that element's sites, in the structure's order.", "The formation energy is relative to bcc Na, hcp Y (ferromagnetic in r²SCAN, unlike the real metal; the moments lower that metal by about 40 meV per Y atom), Pu's fitted energy and O₂'s fitted energy.", "Our list of phases has no other structure of this formula, so none was compared.", "The moments on plutonium are the spins alone, without the orbital moment, which opposes the spin and is usually as large or larger. The real moments on plutonium, and their order, may be quite different, or they may vanish. With five 5f electrons plutonium's real moment is about 1 μB at most, and with six it is zero, so a larger spin here doesn't mean a larger real moment.", "Plutonium has no stable isotope, so this crystal is radioactive.", "Its gap is called direct or indirect in the zone of the magnetic cell, which is twice as large as the crystal's primitive cell and folds its bands.", "The formation energy isn't corrected for spin–orbit coupling.", "In our tests on NpO₂ and PuO₂, the gap in r²SCAN+U was 0.9 to 1.4 eV too narrow (against the measured gaps in McCleskey et al., J. Appl. Phys. 113, 013515, 2013).", "With spin–orbit coupling a gap in r²SCAN+U is usually too narrow, so it needn't be nearer the real one than the gap without.", "r²SCAN+U can choose the wrong magnetic order, or give one to a crystal that really has none."], "caution": "Some of these results are doubtful; see the notes after them.", "values": {"formation_energy_eV_per_atom": -2.945, "energy_above_hull_meV_per_atom": 20, "band_gap_eV": 1.74, "gap_is_direct": false, "least_direct_gap_eV": 1.76, "density_g_per_cm3": 6.36, "volume_Å3_per_atom": 14.45, "magnetic_order": "antiferromagnetic", "kind_of_order_is_decided_in_this_method": true, "net_moment_μB_per_formula_unit": 0.0, "band_gap_with_spin_orbit_eV": 1.44, "dimensions_of_bonding": 3, "is_polar": false, "nearest_neighbours_Å": {"Y–O": 2.29, "Pu–O": 2.36, "Na–O": 2.51}, "neighbours": {"Na1": "6 O (4 at 2.51 and 2 at 2.53 Å) [NaO₆ octahedron, angles 85 to 95°]", "Na2": "6 O (4 at 2.56 and 2 at 2.62 Å) [NaO₆ octahedron, angles 85 to 95°]", "Y": "6 O (2 at 2.29 and 4 at 2.31 Å) [YO₆ octahedron, angles 83 to 97°]", "Pu": "6 O (4 at 2.36 and 2 at 2.38 Å) [PuO₆ octahedron, angles 82 to 98°]", "O1": "2 Y at 2.31 Å, 1 Pu at 2.38 Å and 3 Na (1 at 2.53 and 2 at 2.56 Å)", "O2": "1 Y at 2.29 Å, 2 Pu at 2.36 Å and 3 Na (2 at 2.51 and 1 at 2.62 Å)"}, "shortest_distances_of_other_pairs_Å": {"Na–Y": 3.41, "Na–Pu": 3.41, "Na–Na": 3.45, "Y–Y": 3.45, "Pu–Pu": 3.45, "Y–Pu": 3.49}, "lowest_mixture_of_other_formulas": [{"formula": "NaPuO2", "space_group": "C2/c", "share_of_atoms": 0.5, "formation_energy_eV_per_atom": -2.802, "structure_is_from": "OQMD"}, {"formula": "NaYO2", "space_group": "C2/c", "share_of_atoms": 0.5, "formation_energy_eV_per_atom": -3.127, "structure_is_from": "the Materials Project"}], "energy_above_that_mixture_meV_per_atom": 20}, "structure": {"cell": {"a": 5.887, "b": 3.455, "c": 6.06, "beta": 110.35}, "sites": [["Na", "1a", 0, 0, 0], ["Na", "1f", 0, 0.5, 0.5], ["Y", "1e", 0.5, 0.5, 0], ["Pu", "1g", 0.5, 0, 0.5], ["O", "2m", 0.2853, 0, 0.7686], ["O", "2n", 0.2828, 0.5, 0.2493]], "relaxed_in": "r²SCAN+U (U = 1 eV on Pu)", "before_relaxation": {"source": "a calculated one from the Alexandria database", "space_group": "P2/m", "cell": {"a": 5.956, "b": 3.481, "c": 6.023, "beta": 109.79}, "sites": [["Na", "1a", 0, 0, 0], ["Na", "1f", 0, 0.5, 0.5], ["Y", "1e", 0.5, 0.5, 0], ["Pu", "1g", 0.5, 0, 0.5], ["O", "2m", 0.2862, 0, 0.767], ["O", "2n", 0.2864, 0.5, 0.2589]]}}, "notes_on_the_results": {"notes": ["Through its 6 O, Na1 shares edges with 6 Na, 4 Y and 2 Pu, and corners with 6 Pu. Through its 6 O, Na2 shares edges with 6 Na, 2 Y and 4 Pu, and corners with 6 Y. Through its 6 O, Y shares edges with 6 Na, 2 Y and 4 Pu, and corners with 6 Na. Through its 6 O, Pu shares edges with 6 Na, 4 Y and 2 Pu, and corners with 6 Na.", "Occupations of the f shells' natural orbitals, out of 1 for each spin, with U = 1 eV on Pu: Pu, majority 0.99 × 3, 0.98 × 2, 0.10, 0.07 and minority 0.06, 0.05, 0.04, 0.02 × 3, 0.00. These 5f orbitals are found without spin–orbit coupling, which would mix them, so the real states are combinations of them.", "The electrons with a U may settle in several states, and this is the lowest that a search found in this cell."]}, "run_times": {"relaxation_and_ground_state": ["The learned potential PET-OMat, first guess at the structure, which DFT may not use (8 atoms): 7 s on 4 vCPUs (Intel Xeon).", "r²SCAN+U single point, 18 runs (spin-polarised): from 13 s (8 atoms, 48 k-points, light settings) to 61 s (32 atoms, 16 k-points, light settings) on 4 vCPUs (Intel Xeon), summing to 6.7 min.", "r²SCAN+U single point, 2 runs (spin-polarised): 25 s (8 atoms, 336 k-points) and 37 s (16 atoms, 168 k-points) on 16 vCPUs (Intel Xeon).", "r²SCAN+U search for the lowest filling of the orbitals, 2 runs (spin-polarised, light settings): 25 s (16 atoms, 18 k-points) and 43 s (8 atoms, 30 k-points) on 4 vCPUs (Intel Xeon).", "r²SCAN+U relaxation (8 atoms, 80 k-points, spin-polarised, 7 steps): 57 s on 16 vCPUs (Intel Xeon).", "r²SCAN+U single point with band energies, 2 runs (16 atoms, 168 k-points, spin-polarised): 26 s (bands at 38 k-points) and 46 s (bands at 96 k-points) on 16 vCPUs (Intel Xeon).", "r²SCAN+U single point with band energies (16 atoms, 24 k-points, bands at 14 k-points, spin-polarised): 41 s on 4 vCPUs (Intel Xeon).", "r²SCAN+U+SOC single point with band energies, 2 runs (16 atoms, 24 k-points): 89 s (bands at 14 k-points) and 12 min (with a search for the band edges over many further k-points) on 16 vCPUs (Intel Xeon).", "Together these used 5.0 vCPU-hours."]}}